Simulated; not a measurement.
{"formula": "Sr5Ca3Mn5Ti3O24", "space_group": "P1", "property": "effective masses", "method": {"name": "r²SCAN+U without spin–orbit coupling or phonons, as the bare bands' conductivity masses, averaged over each edge's carriers at 300 K", "program": "The DFT code and BoltzTraP2 26.3.1", "known_error": "We have no test on magnets, whose masses depend strongly on the functional and the U."}, "notes": ["A carrier's mass is the harmonic mean over directions.", "The distance to the next band is the least at one k-point, among the states within 0.1 eV of the edge.", "A density-of-states mass is that of one band with both spins which would hold as many carriers.", "The moments are held in their order, which a real crystal may have lost at 300 K. Another order, even of nearly the same energy, can halve or double a heavy mass.", "Values are capped at 50 mₑ. A heavier mass is only rough, and the interpolation's noise can make it far too light.", "These masses can depend strongly on the U, and with the same U two codes differed by a quarter in one of our tests. Real carriers in such a crystal may hop as small polarons, which are left out.", "Coordinates of k are in the reciprocal axes of the conventional cell.", "The remaining notes are on the crystal's structure and ground state.", "In our tests on oxides, the gap in r²SCAN with a U missed measured ones by 0.5 eV on average, and was about as often too wide as too narrow.", "r²SCAN+U can choose the wrong magnetic order, or give one to a crystal that really has none."], "caution": "Some of these results are doubtful; see the notes after them.", "values": {"electron_mass_mₑ": 0.48, "electron_masses_by_direction_mₑ": {"along a": "over 50", "across that direction": 0.32}, "electron_density_of_states_mass_mₑ": 1.3, "effective_density_of_conduction_states_at_300_K_per_cm3": 3.9e+19, "conduction_bottom_at": "zone-boundary point k = (0.5, 0, 0)", "distance_to_the_next_conduction_band_of_its_spin_eV": 0.16, "distance_to_the_conduction_bottom_of_the_other_spin_eV": 0.0, "hole_mass_mₑ": 2.5, "hole_masses_by_direction_mₑ": {"along a": 1.7, "along b": 2.7, "along c": 4.7}, "hole_density_of_states_mass_mₑ": 3.8, "effective_density_of_valence_states_at_300_K_per_cm3": 1.9e+20, "valence_top_at": "Γ", "distance_to_the_next_valence_band_of_its_spin_eV": 0.0, "distance_to_the_valence_top_of_the_other_spin_eV": 0.02}, "structure": {"cell": {"a": 7.633, "b": 7.629, "c": 7.619, "alpha": 90.01, "beta": 89.99, "gamma": 90.19}, "sites": [["Sr", "1a", 0, 0, 0], ["Sr", "1a", -0.0052, -0.0101, 0.4969], ["Sr", "1a", 0.5109, -0.0026, -0.0007], ["Sr", "1a", 0.5, 0.4883, 0.4956], ["Sr", "1a", 0.5039, 0.9877, 0.4962], ["Ca", "1a", 0.5201, 0.4971, -0.0005], ["Ca", "1a", 0.9987, 0.4986, 0.0002], ["Ca", "1a", 0.9897, 0.48, 0.4962], ["Mn", "1a", 0.25, 0.2456, 0.2479], ["Mn", "1a", 0.7528, 0.2455, 0.749], ["Mn", "1a", 0.7536, 0.7399, 0.2468], ["Mn", "1a", 0.7538, 0.7399, 0.749], ["Mn", "1a", 0.7528, 0.2453, 0.247], ["Ti", "1a", 0.2501, 0.2464, 0.7494], ["Ti", "1a", 0.25, 0.7383, 0.2471], ["Ti", "1a", 0.2501, 0.739, 0.7489], ["O", "1a", -0.0038, 0.2278, 0.7277], ["O", "1a", -0.0018, 0.7584, 0.7699], ["O", "1a", -0.0018, 0.752, 0.2258], ["O", "1a", 0, 0.2329, 0.2726], ["O", "1a", 0.2723, 0.2154, 0.4935], ["O", "1a", 0.2311, 0.4887, 0.2846], ["O", "1a", 0.241, 0.7702, 0.497], ["O", "1a", 0.226, 0.4923, 0.7104], ["O", "1a", 0.262, -0.0026, 0.2182], ["O", "1a", 0.2266, 0.2798, 0.002], ["O", "1a", 0.2702, 0.7, 0.998], ["O", "1a", 0.2664, 0.9938, 0.776], ["O", "1a", 0.5028, 0.2663, 0.2209], ["O", "1a", 0.5067, 0.269, 0.7719], ["O", "1a", 0.5083, 0.7273, 0.261], ["O", "1a", 0.5085, 0.7216, 0.7342], ["O", "1a", 0.7751, 0.2363, 0.9985], ["O", "1a", 0.7309, 0.7486, 0.9979], ["O", "1a", 0.7398, 0.9936, 0.2591], ["O", "1a", 0.734, 0.9933, 0.7363], ["O", "1a", 0.734, 0.2597, 0.4974], ["O", "1a", 0.7808, 0.4928, 0.7656], ["O", "1a", 0.773, 0.4927, 0.2291], ["O", "1a", 0.7773, 0.7221, 0.4973]], "relaxed_in": "r²SCAN+U (U = 1.7 eV on Mn and 1.4 eV on Ti)", "starting_structure": "a calculated one from the Materials Project"}, "ground_state": {"method": "r²SCAN+U", "program": "dft", "energy_above_hull_meV_per_atom": 30, "magnetic_order": "ferrimagnetic", "kind_of_order_is_decided_in_this_method": false}, "notes_on_the_results": {"notes": ["The conduction band comes within 0.02 eV of its bottom at Γ too.", "Electrons, whose edge lies at the zone-boundary point k = (0.5, 0, 0): 720 mₑ along a and 0.32 across that direction, with a harmonic mean of 0.48. Their band comes within 0.02 eV of that edge at Γ, where the gap counts as direct. Their density-of-states mass, that of one band with both spins which would hold as many carriers as all their valleys do, is 1.34 mₑ. At the edge's own wavevector, the next band of its spin lies 0.56 eV higher. Among the states within 0.1 eV of the edge, that vertical distance falls to about 0.16 eV. The other spin's edge lies at about the same level.", "The gap of these bands, 1.03 eV, is well under HSE06's, 2.08, but HSE06 can overstate the gaps of such compounds, so either may be the nearer.", "The remaining notes are on the crystal's structure and ground state.", "The magnetic order is undecided, since the lowest states are too close to rank with confidence.", "In rougher runs, whose k-points may differ, another magnetic order lies only 1.7 meV per Mn above the one that is given, and has a gap in r²SCAN+U that is about 0.3 eV narrower."]}, "run_times": {"this_property": ["r²SCAN+U single point with band energies, 7 runs (40 atoms, 96 k-points, spin-polarised): from 2.8 min (bands at 68 k-points) to 9.8 min (bands at 291 k-points) on 16 vCPUs (Intel Xeon), summing to 41 min.", "BoltzTraP2, band interpolation and Boltzmann transport (40 atoms, 25 bands, 596 irreducible k-points): 9 s on 4 vCPUs (Intel Xeon).", "Together these used 11 vCPU-hours."]}}